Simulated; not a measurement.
{"formula": "InAsSe", "space_group": "Pnma", "property": "electronic permittivity and Born charges", "method": {"name": "HSE06 perturbation theory, with the ions held, on the structure from r²SCAN+rVV10", "program": "dft", "known_error": "In our tests of HSE06 on 19 crystals without moments, the electronic permittivity was typically 2% from the measured one, and at worst 35% too low."}, "notes": ["Those differ slightly, which adds to the error of any difference between the runs, and can by itself fail a check.", "The structure's stability wasn't tested in HSE06."], "caution": "Some of these results are doubtful; see the notes after them.", "structure": {"cell": {"a": 7.496, "b": 3.895, "c": 11.003}, "sites": [["In", "4c", 0.1605, 0.25, 0.0845], ["As", "4c", 0.0074, 0.25, 0.4242], ["Se", "4c", 0.0491, 0.25, 0.8461]], "relaxed_in": "r²SCAN+rVV10", "starting_structure": "a calculated one from the Alexandria database"}, "values": {"electronic_permittivity": null, "refractive_index": null, "principal_refractive_indices": null, "birefringence": null, "reflectance_below_the_gap": null, "electronic_polarisability_Å3_per_formula_unit": null, "electronic_permittivity_tensor": null, "born_charges_e": null}, "ground_state": {"method": "r²SCAN+rVV10", "program": "dft", "energy_above_hull_meV_per_atom": 41, "magnetic_order": "none"}, "notes_on_the_results": {"notes": ["The numbers that follow are only as calculated, and are too unsure to count as results. The response to a field didn't converge with the k-points of our usual mesh, and no finer one was run.", "Electronic permittivity ε∞, with the ions held: 8.66 along a, 9.55 along b and 7.70 along c, with a mean of 8.64. Well below the gap and above the vibrations, the mean gives a refractive index of 2.939, and the birefringence is 0.315. Light that passes straight through the layers has indices of 2.944 and 3.091, which differ by 0.147.", "Born charges in e, as means over directions: In +2.68 (principal values +2.16, +2.86 and +3.02), As −0.33 (principal values −0.77, −0.16 and −0.06), Se −2.35 (principal values −2.70, −2.35 and −2.00).", "Where the gap without exact exchange is narrow or closed, as it is here, HSE06's electronic permittivity can be far off.", "The remaining notes are on the crystal's structure and ground state.", "At its size, the gap in r²SCAN+rVV10 is typically 20 to 40% too narrow, by our tests, and can be under half the real one."]}, "run_times": {"this_property": ["HSE06 single point (12 atoms, 24 k-points): 19 s on 16 vCPUs (AMD EPYC).", "HSE06 DFPT permittivity and Born charges with their ground state (12 atoms, 24 k-points): 16 min on 32 vCPUs (AMD EPYC).", "r²SCAN DFPT permittivity and Born charges with their ground state (12 atoms, 24 k-points): 87 s on 16 vCPUs (AMD EPYC).", "r²SCAN DFPT permittivity and Born charges with their ground state (12 atoms, 72 k-points, 200-point k-mesh for the density and further k-points of its own for the field's response): 3.8 min on 16 vCPUs (AMD EPYC).", "Together these used 9.8 vCPU-hours."]}}